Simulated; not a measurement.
{"formula": "Rb2ReBr4F2", "space_group": "C2/m", "property": "effective masses", "method": {"name": "r²SCAN+rVV10 without spin–orbit coupling or phonons, as the bare bands' conductivity masses, averaged over each edge's carriers at 300 K", "program": "The DFT code and BoltzTraP2 26.3.1"}, "notes": ["A carrier's mass is the harmonic mean over directions.", "The distance to the next band is the least at one k-point, among the states within 0.1 eV of the edge.", "The masses are averaged over magnetic domains.", "Spin–orbit coupling on its heavy atoms can change the masses markedly.", "The moments are held in their order, which a real crystal may have lost at 300 K. Another order, even of nearly the same energy, can halve or double a heavy mass.", "Values are capped at 50 mₑ. A heavier mass is only rough, and the interpolation's noise can make it far too light.", "The remaining notes are on the crystal's structure and ground state.", "Without a U, the gap in r²SCAN+rVV10 of a compound with moments on an open d shell can be several times too narrow.", "With spin–orbit coupling a gap in r²SCAN+rVV10 is usually too narrow, so it needn't be nearer the real one than the gap without.", "The magnetic orders were compared without spin–orbit coupling, which is strong on Re, and can change which is lowest.", "r²SCAN+rVV10 can choose the wrong magnetic order, or give one to a crystal that really has none."], "caution": "Some of these results are doubtful; see the notes after them.", "structure": {"cell": {"a": 11.938, "b": 7.275, "c": 7.269, "beta": 127.33}, "sites": [["Rb", "4i", 0.2504, 0, 0.6937], ["Re", "2a", 0, 0, 0], ["Br", "8j", 0.0357, 0.2442, 0.7939], ["F", "4i", 0.2009, 0, 0.2603]], "relaxed_in": "r²SCAN+rVV10", "starting_structure": "a calculated one from the Alexandria database"}, "values": {"electron_mass_mₑ": 15, "electron_masses_by_direction_mₑ": {"along b": 9.2, "at 3° from c": 12, "at 3° from the normal to the bc plane": "over 50"}, "electron_density_of_states_mass_mₑ": 11, "effective_density_of_conduction_states_at_300_K_per_cm3": 8.8e+20, "distance_to_the_next_conduction_band_of_its_spin_eV": 0.61, "hole_mass_mₑ": 5.3, "hole_masses_by_direction_mₑ": {"at 12° from a": 3.1, "along b": 7.1, "at 12° from the normal to the ab plane": 9.9}, "hole_density_of_states_mass_mₑ": 5.5, "effective_density_of_valence_states_at_300_K_per_cm3": 3.3e+20, "distance_to_the_next_valence_band_of_its_spin_eV": 0.03}, "ground_state": {"method": "r²SCAN+rVV10", "program": "dft", "energy_above_hull_meV_per_atom": 42, "magnetic_order": "antiferromagnetic"}, "notes_on_the_results": {"notes": ["Electrons: 9.19 mₑ along b, 11.7 at 3° from c and 170 at 3° from the normal to the bc plane, with a harmonic mean of 15.0. Their density-of-states mass, with all bands and valleys, is 10.7 mₑ. At the edge's own wavevector, the next band of its spin lies 0.75 eV higher. Among the states within 0.1 eV of the edge, that vertical distance falls to about 0.61 eV.", "The gap of these bands, 1.61 eV, is well under HSE06's, 2.76, so their edges may be other states than the real ones, or have other shapes.", "The magnetic cell is twice as large as the crystal's primitive cell. That folds the bands, so the next band can be the same one, brought from another wavevector."], "on_the_method": {"known_error": "We have no test on magnets or on bands as narrow as its electrons' and holes', whose masses depend strongly on the functional, and whose real carriers often hop as small polarons."}}, "run_times": {"this_property": ["r²SCAN+rVV10 single point with band energies, 4 runs (18 atoms, 72 k-points, spin-polarised): from 15 s (bands at 51 k-points) to 99 s (bands at 320 k-points) on 16 vCPUs, summing to 3.0 min.", "BoltzTraP2, band interpolation and Boltzmann transport (18 atoms, 6 bands, 312 irreducible k-points): 3 s on 4 vCPUs (Intel Xeon).", "Together these used 48 vCPU-minutes."]}}